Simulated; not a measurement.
{"formula": "Rb12NpO7", "space_group": "R-3", "property": "orbital make-up of the electronic states", "method": {"name": "r²SCAN+rVV10, with Löwdin's projections of the states", "program": "our DFT code", "known_error": "In our tests on 61 crystals, our DFT code and VASP agreed within 0.05 eV on a centre and 1 point on a share nine times in ten, but another choice of orbitals often changes a share by 10 to 60% of itself, and typically moves a centre by 0.1 eV, or by 0.3 for an early metal's d and 0.7 for a metal's p."}, "notes": ["Our DFT code projects the states on free atoms' orbitals, made orthogonal by Löwdin's method, and our own script averages over energy, so counts and shares are approximate.", "A shell's centre is the mean energy of the middle 80% of its filled states, over all its element's atoms, and its marks are the means around their 10% and 90% points. Its count includes its share of the bonds, so a formally empty shell has one too.", "What a shell has below the lowest energy that is counted, as in the 2s bands of N, O and F, is left out, so its count can be short.", "Energies are from the Fermi level, and states are counted down to −12 eV, or −17 for Rb 4p. A shell may have gaps between its marks, so its centre is a mean and needn't be a level. Weight in a distant band can pull a mark far out, and the centre too.", "In reality the 5f states of Np are much changed by spin–orbit coupling and by correlation, which are left out, so their figures are only a rough guide.", "Densities of states are of both spins, and are converged to about 5%, except beside narrow peaks and in dips. Those at the Fermi level are averaged over about 0.1 eV, so beside a steep edge they take in its tail.", "The empty d shell of Rb isn't projected on, though those of Ca, Sr and Ba are. So the other atoms' figures take in part of that weight, and can read up to about a fifth higher than they would beside one of those three.", "The d shell of Np is wide enough to take in part of the neighbours' states, so its weight in the filled states and at the Fermi level can be too high.", "These states are calculated without spin–orbit coupling, which would split Rb 4p.", "The remaining notes are on the crystal's structure and ground state.", "A partly filled 5f shell has several states in r²SCAN, and a calculation can end in one that is up to 0.1 eV per atom above the lowest, with another gap and another ranking of the magnetic orders. In our tests, r²SCAN's volumes for metals with moments on uranium, plutonium or americium ran from 6% too small to 15% too large.", "The ground state's moments on neptunium are the spins alone, without the orbital moments that spin–orbit coupling brings. The real moments on neptunium, and their order, may be quite different, and in many such metals they vanish.", "DFT can miss strong correlation in the 5f bands of neptunium, so the real states at the Fermi level may be quite different.", "Without a U, r²SCAN+rVV10 can turn an insulating oxide or halide with moments into a metal.", "r²SCAN+rVV10 can give a metal moments that are too large, or that the real one lacks, and can choose the wrong order."], "caution": "Some of these results are doubtful; see the notes after them.", "structure": {"cell": {"a": 16.567, "c": 9.98}, "sites": [["Rb", "18f", 0.0416, 0.1397, 0.3245], ["Rb", "18f", 0.0679, 0.8143, 0.0093], ["Np", "3a", 0, 0, 0], ["O", "3b", 0, 0, 0.5], ["O", "18f", 0.0349, 0.1169, 0.8813]], "relaxed_in": "r²SCAN+rVV10", "starting_structure": "a guess, made by putting other elements into another crystal's structure, and relaxing or resizing it with learned potentials"}, "values": {"filled_shells": {"Rb 4p": {"electrons_per_atom": 6.0, "centre_eV": -12.53, "lower_mark_eV": -13.1, "upper_mark_eV": -12.0}, "Np 6d": {"electrons_per_atom": 1.7, "centre_eV": -4.07, "lower_mark_eV": -4.2, "upper_mark_eV": -4.0}, "Np 5f": {"electrons_per_atom": 3.6, "centre_eV": -2.52, "lower_mark_eV": -3.5, "upper_mark_eV": -1.0}, "O 2p": {"electrons_per_atom": 5.0, "centre_eV": -2.85, "lower_mark_eV": -4.1, "upper_mark_eV": -1.5}}, "states_at_the_fermi_level_per_eV_per_atom": 0.095, "mean_states_per_eV_per_atom_in_ranges_from_the_fermi_level": {"−1.5 to 0 eV": 0.37, "−0.3 to 0 eV": 0.088, "0 to 0.3 eV": 0.21, "0 to 1.5 eV": 0.48}, "shares_at_the_fermi_level_percent": {"O 2p": 4, "Np 5f": 1, "the rest": 95}, "states_at_the_fermi_level_per_eV_per_atom_of_its_element": {"Np 6d": 0.002, "Np 5f": 0.019, "O 2p": 0.01}}, "ground_state": {"method": "r²SCAN+rVV10", "program": "our DFT code", "energy_above_hull_meV_per_atom": 24, "magnetic_order": "antiferromagnetic"}, "notes_on_the_results": {"notes": ["Within 1.5 eV of the Fermi level the density of states, per eV and atom and averaged over about 0.1 eV, is highest (1.62) at +1.45 eV. Within 1.5 eV of the Fermi level it is lowest (0.039) at −1.20 eV.", "The rest of the states lies in shells that aren't named, such as most elements' outer s, or in no orbital, as between the atoms. At the Fermi level it is so large that the named shells are a poor description. Most metals' empty p shells aren't projected on, so their neighbours' counts and shares take in part of that weight.", "The remaining notes are on the crystal's structure and ground state.", "In its magnetic order, a distortion strains the crystal by up to 0.9% and shifts atoms by up to 0.05 Å, which is averaged out in the structure that is given."]}, "run_times": {"this_property": ["Our DFT code, r²SCAN+rVV10 single point with density of states (40 atoms, 48 k-points, 196-point k-mesh for the density of states, spin-polarised): 12 min on 16 vCPUs (AMD EPYC)."]}}